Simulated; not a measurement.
{"material": "amorphous Si₈₅B₁₅ oxynitride with 77% N", "family": "silicate glasses and oxynitrides", "design": {"base": "Si", "second": "B", "second_percent": 15, "third": null, "third_percent": 0, "fourth": null, "fourth_percent": 0, "nitrogen": 77}, "nominal_atomic_percent": {"B": 6.28, "N": 44.78, "O": 13.38, "Si": 35.57}, "method": "One cell of this glass, which learned potentials quenched from the melt and DFT then relaxed. One cell's values scatter about the glass's. Springs kept the hot anions from pairing. So fast a quench leaves more disorder than a real glass has, and the composition may really crystallise or unmix. VASP then calculated the cells in r²SCAN+rVV10 at one k-point, without spin. A cell counts as relaxed if no force is over 0.15 eV/Å. A learned potential proposes how the ions follow a strain or a field, and directions in which it slides are pinned. That can leave one cell's modulus a fifth too high. The moduli are Voigt's averages, an upper bound. Neighbours are counted within 1.32 times the cation's usual distance to its three nearest anions, and their means are over the cations. The mean bond length averages each kind of bond's median. The formation energy is from the elements' crystals and molecules, whose runs had their own cutoff and k-meshes, with no correction. The electrons' responses are plain r²SCAN's. The spectrum is of independent electrons on a finer mesh, with the empty bands raised by HSE06's shift. Tauc's line is fitted where α is 30,000 to 200,000 per cm, and no gap is given where it ends well below the cells' lowest transitions. The index is at 633 nm, from ε∞ in a finite field, with that spectrum's dispersion.", "check_against_measurements": {"summary": "Against measurements on dense films and bulk glasses of oxides and oxynitrides, this method's mean error, and its root-mean-square error in a change, were: density 1% low and 5% (45 cases); Young's modulus 18% low and 21% (29 cases); index 1% high and 3% (34 cases); dielectric constant κ 3% low and 37% (76 cases); Tauc gap 13% low and 23% (31 cases, and 1 with no value). Over amorphous materials of all sorts, they were 1% high and 2% for 50 bond lengths, and 1% high and 13% for 53 coordination numbers. No formation energy or thermal conductivity was compared.", "properties": {"density": {"bar": "met", "least_change_taken_as_resolved": "12%"}, "Young's modulus": {"bar": "missed, with an error in a change of 21% (23% among films), against a bar of 11% and 64% for predicting no change", "least_change_taken_as_resolved": "26%"}, "refractive index": {"bar": "missed, with an error in a change of 4.1% among films, against a bar of 3.5% and 19% for predicting no change", "least_change_taken_as_resolved": "7%"}, "dielectric constant κ": {"bar": "missed, with an error in a change of 37% (45% among films), against a bar of 15% and 90% for predicting no change", "least_change_taken_as_resolved": "45%"}, "Tauc gap": {"bar": "missed, with an error in a change of 23%, against a bar of 9% and 39% for predicting no change", "least_change_taken_as_resolved": "26%"}, "mean bond length": {"bar": "missed, with an error in a change of 2.7% among films, against a bar of 2% and 22% for predicting no change", "least_change_taken_as_resolved": "4%"}, "mean coordination number": {"bar": "missed, with an error in a change of 13% (15% among films), against a bar of 10% and 69% for predicting no change", "least_change_taken_as_resolved": "17%"}}}, "caution": "Some of these results are doubtful; see the notes after them.", "atoms_in_the_cell": {"B": 6, "N": 44, "O": 13, "Si": 35}, "density_g_per_cm3": 2.861, "youngs_modulus_gpa": 205.655, "mean_coordination": 3.927, "mean_bond_length_angstrom": 1.692, "formation_energy_ev_per_atom": -1.383, "static_dielectric_constant": 7.623, "refractive_index": 1.932, "tauc_gap_ev": 4.316, "bulk_modulus_gpa": 130.971, "shear_modulus_gpa": 83.04, "electronic_dielectric_constant": 3.633, "hse06_gap_between_levels_at_gamma_ev": 4.142, "failures": [], "structure_from_the_learned_potential": {"cubic_cell_side_angstrom": 10.273, "positions_angstrom": {"B": [[3.348, 2.464, 9.95], [6.436, 1.39, 0.868], [4.014, 3.849, 4.382], [0.634, 7.101, 5.33], [8.294, 8.934, 4.426], [8.302, 0.306, 10.272]], "N": [[6.297, 0.95, 4.942], [5.906, 5.516, 8.568], [1.926, 2.346, 6.579], [3.687, 2.485, 4.591], [5.704, 8.055, 1.471], [7.783, 5.919, 5.02], [0.552, 7.864, 1.441], [3.12, 6.418, 8.686], [8.818, 5.301, 8.39], [8.952, 5.1, 2.496], [2.703, 2.104, 8.766], [1.862, 0.361, 4.763], [5.285, 8.256, 9.014], [5.498, 3.928, 4.739], [4.137, 8.803, 4.641], [0.344, 5.889, 4.502], [6.919, 8.627, 4.799], [3.202, 8.898, 0.068], [0.8, 8.372, 4.648], [5.364, 7.126, 6.449], [9.859, 8.047, 9.038], [2.072, 9.549, 2.293], [1.385, 4.773, 2.198], [6.981, 4.521, 0.459], [9.015, 9.965, 5.155], [0.384, 7.035, 6.813], [0.574, 0.041, 7.232], [8.619, 0.386, 8.874], [4.317, 3.588, 9.791], [0.868, 2.852, 4.069], [0.934, 0.269, 9.736], [7.676, 7.481, 7.364], [4.397, 0.324, 3.109], [8.533, 9.416, 0.788], [3.059, 1.624, 0.886], [8.066, 7.075, 0.874], [6.394, 5.971, 2.805], [5.465, 0.374, 0.485], [5.707, 2.419, 1.659], [3.032, 4.813, 4.02], [4.43, 5.054, 1.555], [8.874, 8.063, 3.331], [10.104, 2.622, 8.374], [3.252, 6.999, 2.263]], "O": [[7.411, 3.035, 8.619], [9.913, 2.694, 1.724], [2.714, 6.633, 6.012], [6.896, 9.835, 2.771], [3.725, 4.315, 7.291], [7.73, 1.428, 0.584], [10.131, 0.289, 2.83], [8.237, 1.899, 6.547], [0.069, 4.62, 10.271], [3.255, 8.727, 7.324], [8.558, 2.064, 3.956], [4.818, 2.058, 6.9], [1.218, 4.835, 7.889]], "Si": [[0.509, 9.84, 5.573], [8.004, 1.118, 5.173], [3.585, 8.072, 8.776], [9.422, 7.972, 0.402], [5.235, 2.196, 5.332], [3.379, 2.719, 7.34], [5.412, 3.865, 0.836], [10.201, 4.278, 8.687], [4.25, 4.981, 8.675], [9.952, 1.897, 3.136], [2.957, 5.299, 2.348], [7.459, 8.553, 1.854], [2.281, 8.066, 1.424], [10.209, 4.28, 1.543], [4.502, 1.21, 1.72], [3.871, 7.848, 6.01], [6.113, 7.139, 8.033], [2.06, 2.012, 4.968], [8.546, 1.954, 8.129], [10.115, 9.745, 8.687], [7.322, 4.613, 9.019], [1.863, 6.236, 7.386], [6.949, 7.328, 5.81], [1.211, 1.564, 8.012], [1.296, 4.539, 3.921], [5.099, 9.038, 0.242], [6.532, 5.11, 4.234], [3.04, 9.828, 3.771], [7.616, 5.625, 1.559], [5.737, 9.778, 4.043], [9.233, 6.935, 7.849], [4.97, 6.646, 2.012], [2.123, 0.192, 0.59], [9.093, 6.245, 3.799], [0.285, 8.923, 2.916]]}}, "structure_relaxed_by_dft": {"cubic_cell_side_angstrom": 10.281, "positions_angstrom": {"B": [[3.347, 2.478, 9.967], [6.447, 1.392, 0.868], [4.024, 3.847, 4.389], [0.651, 7.104, 5.334], [8.298, 8.942, 4.414], [8.312, 0.307, 0.002]], "N": [[6.3, 0.946, 4.948], [5.907, 5.535, 8.582], [1.938, 2.343, 6.588], [3.697, 2.477, 4.59], [5.715, 8.042, 1.437], [7.797, 5.943, 5.013], [0.553, 7.877, 1.435], [3.124, 6.438, 8.694], [8.816, 5.307, 8.402], [8.955, 5.101, 2.512], [2.697, 2.137, 8.785], [1.868, 0.353, 4.767], [5.283, 8.278, 9.006], [5.513, 3.922, 4.734], [4.133, 8.797, 4.637], [0.356, 5.897, 4.508], [6.931, 8.636, 4.802], [3.197, 8.917, 0.061], [0.79, 8.382, 4.661], [5.368, 7.139, 6.449], [9.873, 8.053, 9.039], [2.072, 9.561, 2.29], [1.377, 4.787, 2.212], [6.981, 4.531, 0.463], [9.014, 9.975, 5.15], [0.388, 7.027, 6.82], [0.571, 0.049, 7.233], [8.618, 0.387, 8.879], [4.326, 3.603, 9.807], [0.877, 2.834, 4.069], [0.941, 0.278, 9.73], [7.684, 7.483, 7.362], [4.405, 0.311, 3.11], [8.536, 9.413, 0.775], [3.06, 1.627, 0.895], [8.081, 7.074, 0.885], [6.401, 5.983, 2.809], [5.472, 0.373, 0.488], [5.713, 2.415, 1.666], [3.031, 4.805, 4.032], [4.439, 5.029, 1.603], [8.892, 8.061, 3.341], [10.099, 2.631, 8.377], [3.264, 7.002, 2.226]], "O": [[7.407, 3.042, 8.631], [9.927, 2.7, 1.73], [2.711, 6.634, 6.022], [6.89, 9.814, 2.768], [3.725, 4.337, 7.302], [7.743, 1.424, 0.598], [10.137, 0.29, 2.824], [8.238, 1.908, 6.554], [0.06, 4.619, 0.006], [3.253, 8.734, 7.32], [8.568, 2.068, 3.967], [4.829, 2.075, 6.917], [1.221, 4.845, 7.928]], "Si": [[0.5, 9.858, 5.575], [8.004, 1.117, 5.182], [3.585, 8.095, 8.778], [9.431, 7.97, 0.396], [5.242, 2.203, 5.339], [3.385, 2.735, 7.353], [5.424, 3.86, 0.851], [10.197, 4.282, 8.702], [4.254, 4.993, 8.693], [9.959, 1.896, 3.139], [2.954, 5.307, 2.367], [7.462, 8.549, 1.842], [2.277, 8.077, 1.422], [10.212, 4.29, 1.555], [4.507, 1.208, 1.723], [3.872, 7.844, 6.011], [6.119, 7.154, 8.031], [2.074, 2.005, 4.977], [8.542, 1.957, 8.14], [10.121, 9.759, 8.687], [7.321, 4.622, 9.03], [1.863, 6.239, 7.403], [6.951, 7.333, 5.805], [1.21, 1.574, 8.028], [1.292, 4.529, 3.941], [5.109, 9.051, 0.23], [6.567, 5.094, 4.229], [3.042, 9.837, 3.773], [7.622, 5.626, 1.568], [5.739, 9.777, 4.052], [9.242, 6.936, 7.853], [4.984, 6.638, 1.997], [2.119, 0.201, 0.594], [9.109, 6.261, 3.806], [0.281, 8.93, 2.916]]}}, "notes_on_the_results": {"known_limit": "Over the 6 cells of amorphous Si₈₅B₁₅ oxynitride with 77% N, 2 of the 37 B atoms have only two neighbours. The learned potential's fast quench often leaves such atoms, so boron's coordination here, and the properties that depend on it, needn't be a real glass's."}, "run_times": ["melt and quench on the learned potential PET-MAD-S 1.6 (with VASP's single points, to correct its pressure), 6 runs (98 to 103 atoms): 2,862 to 6,279 s each on 4 vCPUs (AMD EPYC, Intel Xeon).", "r²SCAN+rVV10 relaxation in VASP, 6 runs (98 to 103 atoms): 159 to 331 s each on 16 vCPUs (AMD EPYC, Intel Xeon).", "r²SCAN response to a field in VASP, 4 runs (98 atoms): 472 to 1,014 s each on 16 vCPUs (AMD EPYC, Intel Xeon).", "r²SCAN+rVV10 force constants in VASP, 4 runs (98 atoms): 480 to 692 s each on 16 vCPUs (AMD EPYC, Intel Xeon).", "r²SCAN+rVV10 elastic constants in VASP, 6 runs (98 to 103 atoms): 456 to 1,179 s each on 16 vCPUs (AMD EPYC, Intel Xeon).", "HSE06 levels in VASP, 4 runs (98 atoms): 67 to 110 s each on 16 vCPUs (AMD EPYC, Intel Xeon).", "r²SCAN optical spectrum in VASP, 4 runs (98 atoms): 317 to 576 s each on 16 vCPUs (AMD EPYC, Intel Xeon)."]}